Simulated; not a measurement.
{"step": "CH3CH2CHC* → CH3CHCHC* + H*", "face": "Ni(111)", "about": "Part of a network of reactions for the thermal atomic layer deposition of Ni on itself. The slab was cut from the crystal at rev-vdW-DF2's lattice (a = 3.497 Å), and is 6.1 Å thick, with its lowest 50% of atoms held. It's a magnet in rev-vdW-DF2, with up to 0.7 μB on an atom, and the learned potentials that proposed its structures take no spin. In rev-vdW-DF2's tests of this slab with Cl, CO and an adatom, a finer k-mesh than the energies' moved an energy of adsorption by up to 0.01 eV (0.8%), a wider cell (where the site was the same) by 0.007 eV (0.4%), and more held layers by 0.01 eV (0.6%), where the percentages are of those energies' mean size. r²SCAN+rVV10 makes the clean slab a stronger magnet than rev-vdW-DF2 does (0.81 μB an atom against 0.65), and can stand apart on it: counted from CH₄ and H₂, it puts a C atom 0.48 eV higher, against at most 0.13 on the pure metals without spin.", "method": "Plane-wave PAW DFT in our DFT code. rev-vdW-DF2 made the structures and vibrations, from starts that learned potentials proposed, and r²SCAN+rVV10, optB88-vdW and RPBE are single points on those structures. optB88-vdW is close kin to rev-vdW-DF2, so their agreement shows little, and RPBE has no dispersion, so it binds large fragments too weakly. A star marks what is adsorbed. Each fragment is alone in its cell on a clean face, where a film that grows is crowded and rough. Energies are electronic, with no zero-point energy unless they say so. The slab is Ni64, with its lowest 32 atoms held, in a cell of 0.85 nm² by 25 Å, with a dipole correction. Its k-mesh is 2×2 shifted for structures and 3×3 shifted for energies, which are extrapolated from a Gaussian smearing of 0.2 eV. Each energy had a search for lower electronic states. rev-vdW-DF2's also tested for a magnet, and the other methods have spin only where it found one. Wavenumbers are with the slab held still, so by the reduced mass the stretch of a bond to one of its atoms is too low, by up to about half where that atom is much the lighter. Reactants and products are each at their lowest found, and apart, from runs that aren't among those timed here. Atoms count as bonded within 1.22 times the sum of their covalent radii plus 0.1 Å, and hollows of different stacking aren't told apart.", "search": "The learned potential PET-MAD began 18 scans and 40 guesses with the bonds half made, and refined the lowest, which it also tried at 24 other places. Another learned potential climbed from 32 copies of the lowest tops. DFT tried 4 of the lowest paths, and a lower one may exist. Moves between sites and conformers are taken to be faster than the step. One calculator jumped between all these structures, which is the likely cause of any warning on its trajectory's energy.", "known_errors": ["Against 15 barriers of small molecules on Ru, Rh, Ir and NiAl, derived from measurements (three are those of functionals that match molecular beams, one of them RPBE), the mean absolute error was 0.41 eV (46% of the mean size) in rev-vdW-DF2, 0.50 (55%) in r²SCAN+rVV10, 0.35 (39%) in optB88-vdW and 0.16 (18%) in RPBE. On average rev-vdW-DF2 put the 7 from the gas 0.56 eV (77%) too low, the 5 splittings on the surface 0.29 eV (31%) too low and the 3 recombinations 0.28 eV (22%) too high. In rev-vdW-DF2, 29 differences between them of over 0.2 eV (0.87 on average) were 58% off, and 86% had the right sign. So rev-vdW-DF2 missed our pass mark (0.2 eV and 25%, with differences under 50% off and 85% right in sign). RPBE met it. Trends between faces are barely tested. No measured case had a halogen, a precursor or a large ligand, or was on Mo or a silicide.", "A random 162 steps were searched again on PET-MAD alone, about three times as hard and from another seed. In rev-vdW-DF2 its top was over 0.1 eV lower (about 14% of a typical barrier) in 24, and that much higher in 11. Only 10 of the lower ones were converged saddles that lead to the products, and those were at most 0.5 eV lower.", "As a test of the program alone, VASP made r²SCAN+rVV10 single points on the same structures for 1099 steps of smaller fragments without spin. Its barriers differed from our DFT code's by a mean 0.004 eV (0.6% of their mean size), and by at most 0.03."], "outcome": "The top is a saddle that was converged on DFT's forces, with a negative curvature along its mode. DFT relaxations from its two sides gave the structures before and after it. Those could stop at 0.05 eV/Å, so either may be a shelf and no true minimum.", "top_above_the_reactants_eV": {"rev-vdW-DF2": 0.81, "r²SCAN+rVV10": 0.84, "optB88-vdW": 0.92, "RPBE": 1.05, "range": "0.24 eV, 27% of their mean size (0.11 eV without RPBE)"}, "reaction_energy_eV": {"rev-vdW-DF2": 0.09, "r²SCAN+rVV10": 0.18, "optB88-vdW": 0.16, "RPBE": 0.38, "range": "0.29 eV, 143% of their mean size (0.09 eV without RPBE)", "signs": "agree"}, "rates": {"about": "By transition-state theory, at kT/h over the highest in free energy of the top and the two sides, with no tunnelling, diffusion or count of equivalent paths. Where two fragments meet, a constant is per site, and is to be multiplied by both coverages. The adsorbate's atoms vibrate harmonically on a rigid slab, with imaginary modes and those under 50 cm⁻¹ raised to that, which understates the entropy of what is loosely bound.", "°C": [200, 300, 400], "forward": {"rev-vdW-DF2_zero_point_change_to_the_top_eV": -0.16, "rev-vdW-DF2_prefactor_over_the_top_at_300_°C_per_s": "4.6e+12", "log10_rate_constant_per_s": {"rev-vdW-DF2": [5.7, 7.0, 7.9], "r²SCAN+rVV10": [5.3, 6.7, 7.6], "optB88-vdW": [4.6, 6.0, 7.1], "RPBE": [3.2, 4.9, 6.1], "range": [2.5, 2.1, 1.8], "range_without_RPBE": [1.1, 1.0, 0.8]}}, "backward": {"rev-vdW-DF2_zero_point_change_to_the_top_eV": -0.02, "rev-vdW-DF2_prefactor_over_the_top_at_300_°C_per_s": "1.7e+13", "log10_rate_constant_per_s": {"rev-vdW-DF2": [5.7, 7.1, 8.0], "r²SCAN+rVV10": [6.2, 7.5, 8.4], "optB88-vdW": [5.3, 6.8, 7.8], "RPBE": [6.2, 7.5, 8.4], "range": [0.9, 0.7, 0.6], "range_without_RPBE": [0.9, 0.7, 0.6]}}}, "in_rev-vdW-DF2": {"apart": {"CH3CH2CHC*": "C to 3 Ni; C to 1 Ni", "CH3CHCHC*": "C to 3 Ni; C to 1 Ni (×2)", "H*": "H to 3 Ni"}, "along_the_path": {"before": {"eV_against_the_top_on_the_structures_mesh": -0.79, "parting_C4–H5_Å": 1.1, "bonded": "C to 3 Ni; C to 1 Ni"}, "top": {"eV_against_the_top_on_the_structures_mesh": 0.0, "parting_C4–H5_Å": 1.5, "bonded": "C to 3 Ni; C to 1 Ni (×2); H to 1 Ni"}, "after": {"eV_against_the_top_on_the_structures_mesh": -0.57, "parting_C4–H5_Å": 2.52, "bonded": "C to 3 Ni; C to 1 Ni (×2); H to 3 Ni"}}, "at_the_top": {"bonds_to_the_slab_Å": {"C1–Ni(s)": [1.83, 1.86, 1.89], "C2–Ni(s)": [2.15], "C4–Ni(s)": [2.15], "H5–Ni(s)": [1.54]}, "own_bonds_Å": {"C1–C2": 1.42, "C2–C4": 1.49, "C4–C7": 1.52}, "bader_charge_e": -0.5, "bader_charges_e": {"C1": -0.45, "C2": -0.1, "C4": -0.08, "C7": 0.03}, "work_function_eV": {"clean": 5.33, "with_it": 4.5}, "d_band_centre_of_the_bonded_atoms_when_clean_eV": -1.46, "moment_of_the_cell_μB": {"clean": 41.45, "with_it": 39.54}, "largest_move_of_a_slab_atom_Å": 0.2, "wavenumbers_cm-1": "941i 76 114 171 201 270 281 360 452 493 517 583 755 883 977 1049 1091 1130 1171 1258 1322 1359 1428 1436 1752 2931 2958 2968 2994 3017", "structure_Å": "C1 0.00 0.00 1.19; C2 1.19 -0.04 1.95; H3 1.51 0.84 2.53; C4 1.89 -1.30 2.31; H5 2.39 -2.32 1.33; H6 1.16 -2.07 2.63; C7 3.07 -1.17 3.25; H8 3.79 -0.42 2.88; H9 2.71 -0.85 4.24; H10 3.60 -2.12 3.37; Ni(s) -0.23 -1.36 -0.03; Ni(s) -1.33 0.84 0.18; Ni(s) 1.19 0.89 0.01; Ni(s) 2.34 -1.28 0.20"}}, "run_times": ["a search for a fragment's poses with the learned potential PET-MAD (74 atoms): 438 s on 16 vCPUs (Intel Xeon).", "a search for a step's saddles with the learned potential PET-MAD (74 atoms): 904 s on 16 vCPUs (AMD EPYC).", "rev-vdW-DF2 search for a saddle and its ends in our DFT code, with the learned potential PET-MAD choosing the steps, 2 runs (74 atoms): 723 to 1,225 s each on 16 vCPUs (Intel Xeon).", "rev-vdW-DF2 relaxation of a slab in our DFT code (64 atoms): 78 s on 16 vCPUs (AMD EPYC).", "rev-vdW-DF2 single point on a slab in our DFT code, with a search for lower electronic states, 3 runs (64 to 74 atoms): 123 to 365 s each on 16 vCPUs (AMD EPYC, Intel Xeon).", "r²SCAN+rVV10 single point on a slab in our DFT code, with a search for lower electronic states, 2 runs (64 to 74 atoms): 668 to 859 s each on 16 vCPUs (AMD EPYC).", "optB88-vdW single point on a slab in our DFT code, with a search for lower electronic states, 2 runs (64 to 74 atoms): 454 to 463 s each on 16 vCPUs (Intel Xeon).", "RPBE single point on a slab in our DFT code, with a search for lower electronic states, 2 runs (64 to 74 atoms): 121 to 187 s each on 16 vCPUs (AMD EPYC, Intel Xeon).", "searches for saddles and their ends with a learned potential, and not DFT (74 atoms): 21 s on one shared H100.", "rev-vdW-DF2 force constants of an adsorbate by finite differences in our DFT code, 2 runs (74 atoms): 737 to 1,172 s each on 16 vCPUs (AMD EPYC, Intel Xeon)."]}